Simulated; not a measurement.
{"formula": "TiO2", "space_group": "P4_2/mnm", "property": "the elastic constants, and the bulk, shear and Young's moduli", "method": {"name": "small strains, starting from the crystal as relaxed in BEEF-vdW", "program": "VASP 6.6.1", "run_in": "BEEF-vdW", "as_run": ["VASP strained the relaxed crystal, in BEEF-vdW."], "in_general": "The cell is strained slightly along each independent direction, its atoms are relaxed, and the elastic constants are read from the stresses, in the ground state's own method and magnetic order. The moduli are Hill's means for a dense polycrystal at 0 K. They say how a perfect crystal gives at first, and nothing of when it yields or breaks. Our DFT code, VASP or ABINIT gives the forces and stresses, and our own scripts fit the constants to them. Outside our DFT code they also relax the atoms, and they correct VASP's stress for its cutoff."}, "notes": ["VASP strained the relaxed crystal, in BEEF-vdW."], "structure": {"cell": {"a": 4.654, "c": 2.972}, "sites": [["Ti", "2a", 0, 0, 0], ["O", "4f", 0.3053, 0.3053, 0]], "relaxed_in": "BEEF-vdW", "starting_structure": "a measured one from the Crystallography Open Database"}, "values": {"bulk_modulus_in_GPa": 200, "shear_modulus_in_GPa": 109, "Young's_modulus_in_GPa": 276}, "notes_on_the_results": {"notes": ["Elastic constants in GPa (atoms relaxed under strains of about 1%, x along a and y in the plane of a and b): C₁₁ = 251, C₁₂ = 160, C₁₃ = 142, C₃₃ = 461, C₄₄ = 115, C₆₆ = 209.", "A polycrystal, by Hill's mean: bulk modulus 200 GPa, shear modulus 109 GPa, Young's modulus 276 GPa, Poisson's ratio 0.27."]}, "run_times": {"this_calculation": ["The learned potential PET-OMat, finite-difference Hessian to precondition DFT's relaxation, 4 runs (6 atoms): 9 s each on 4 vCPUs (AMD EPYC), summing to 36 s.", "VASP, BEEF-vdW relaxation in a fixed cell for the elastic constants, 4 runs (6 atoms, 300 k-points): from 64 s (2 steps) to 2.4 min (3 steps) on 16 vCPUs, summing to 6.6 min.", "Together these used 1.8 vCPU-hours."]}}